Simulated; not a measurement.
{"material": "amorphous Sc₀.₅Zr₀.₅O₁.₅N₀.₁₇ on GaN", "family": "amorphous insulators on GaN and silicon carbide", "design": {"channel": "GaN", "host": "Sc", "guest": "Zr", "share": 0.5, "nitrogen": 0.1}, "what": "one cell of amorphous Sc₀.₅Zr₀.₅O₁.₅N₀.₁₇", "formula": "Sc19Zr19N7O56", "method": "Quenched from the melt with the learned potential PET-MAD, which also gave the vibrations, and relaxed with its cell in r²SCAN (our DFT code). The gap with vibrations is from one snapshot, so its difference from the gap at rest is noisy. A gap is at Γ. It passes over one filled level for every 20 anions, and up to as many empty ones that are spread over fewer than ten atoms. The optical permittivity is from r²SCAN in VASP.", "check_against_measurements": {"summary": "Barriers for holes were compared with 18 photoemission values from three groups, mostly of simple oxides on GaN. A change of insulator within one group's values was 0.63 eV off, against 1.03 eV for predicting no change, but among the metal oxides alone it was hardly better than predicting no change. Barriers for electrons failed the same check (1.6 eV off, no better than no change), and oxynitrides, the interface's own dipole and the other properties are unchecked.", "properties": {"barrier for holes": {"bar": "missed, with an error in a change of 0.63 eV, where 0.5 was allowed and predicting no change gives 1.03", "least_change_taken_as_resolved": "0.65 eV"}}, "failed": {"barrier for electrons": "an error in a change of 1.63 eV, against a bar of 0.50 and 1.60 for predicting no change"}}, "known_limit": "Against 12 measured cases on GaN and SiC, ten of this method's conduction edges were within about 0.8 eV, as often high as low. MgO's was about 3 eV too low, and that of an oxide of Al and Ti 1.5 eV too high. So a change in the barrier for electrons between insulators was no better than predicting none.", "caveats": ["By our own rule, a cell is partly crystallised if its cations' strongest Bragg peak is over half a perfect crystal's. Glassy ones have 0.15 to 0.4 of it, and some lie between.", "The hybrid's gaps of these glasses can miss those of real films by about 2 eV either way. Silica's is 9.9 eV against a measured 8.9 (Afanas'ev and Stesmans, 2000), and MgO's barriers on GaN are 2.3 eV for holes and 0.1 for electrons, against a measured 1.2 and 2.8 (Supardan and colleagues, 2019)."], "quench_ps": 14.1, "partly_crystallised": false, "density_g_cm3": 4.326, "optical_permittivity_zz": 4.449, "gap_ev": {"r2scan": 3.817, "hse06": 4.776, "dielectric_dependent_pbe0": 5.312, "dielectric_dependent_pbe0_with_vibrations": 5.069}, "cations": {"Sc": {"anions_around": 5.632, "median_bond_angstrom": 2.11}, "Zr": {"anions_around": 6.158, "median_bond_angstrom": 2.113}}, "largest_force_left_ev_angstrom": 0.033, "structure_from_learned_potential": {"lattice_angstrom": [[11.113, 0.0, 0.0], [0.0, 11.113, 0.0], [0.0, 0.0, 11.113]], "sites_fractional": [["O", 0.7687, 0.8406, 0.1081], ["Sc", 0.5334, 0.8977, 0.0336], ["Sc", 0.0059, 0.5011, 0.1888], ["O", 0.8958, 0.3489, 0.1891], ["Sc", 0.924, 0.7563, 0.1947], ["O", 0.0482, 0.6456, 0.0987], ["O", 0.7564, 0.2053, 0.5993], ["Sc", 0.6774, 0.4238, 0.7911], ["O", 0.3242, 0.048, 0.3024], ["O", 0.5436, 0.7149, 0.0692], ["Zr", 0.0212, 0.2078, 0.222], ["O", 0.609, 0.7502, 0.6333], ["O", 0.4742, 0.9884, 0.4831], ["O", 0.1368, 0.8491, 0.522], ["Zr", 0.1817, 0.6958, 0.3716], ["Sc", 0.899, 0.341, 0.6574], ["O", 0.2895, 0.6501, 0.2278], ["O", 0.8159, 0.5945, 0.1331], ["Zr", 0.5558, 0.9117, 0.7365], ["O", 0.3439, 0.7494, 0.4473], ["N", 0.0977, 0.8392, 0.2799], ["Sc", 0.4623, 0.1926, 0.824], ["N", 0.303, 0.2843, 0.7925], ["O", 0.2397, 0.0892, 0.5524], ["N", 0.9303, 0.0862, 0.313], ["O", 0.9348, 0.393, 0.4759], ["O", 0.2573, 0.3214, 0.5495], ["O", 0.141, 0.5866, 0.5223], ["O", 0.6502, 0.5955, 0.8302], ["O", 0.983, 0.6891, 0.705], ["Zr", 0.778, 0.6708, 0.7106], ["Zr", 0.832, 0.5467, 0.4611], ["Zr", 0.5165, 0.3615, 0.0807], ["O", 0.612, 0.3082, 0.2234], ["O", 0.9919, 0.8638, 0.0211], ["O", 0.1773, 0.0057, 0.7709], ["O", 0.1309, 0.2547, 0.3576], ["Zr", 0.0265, 0.7003, 0.9306], ["O", 0.952, 0.9647, 0.8135], ["Sc", 0.7554, 0.1908, 0.9499], ["O", 0.5733, 0.8025, 0.3408], ["O", 0.1067, 0.5236, 0.8832], ["O", 0.7388, 0.0548, 0.8385], ["O", 0.6966, 0.9664, 0.6132], ["Zr", 0.1712, 0.1861, 0.6992], ["Sc", 0.4377, 0.6794, 0.5938], ["N", 0.8467, 0.7182, 0.8933], ["Zr", 0.1149, 0.4065, 0.4715], ["Zr", 0.6989, 0.6546, 0.9986], ["Sc", 0.3856, 0.4006, 0.6546], ["O", 0.657, 0.4585, 0.023], ["Zr", 0.0807, 0.0366, 0.9493], ["Zr", 0.5162, 0.4052, 0.3713], ["O", 0.5347, 0.3395, 0.7341], ["Sc", 0.7441, 0.4383, 0.1948], ["O", 0.4911, 0.2475, 0.466], ["O", 0.6935, 0.4875, 0.3654], ["Zr", 0.8477, 0.0655, 0.6816], ["Zr", 0.1822, 0.3577, 0.9325], ["O", 0.9432, 0.616, 0.3298], ["N", 0.3913, 0.8405, 0.6865], ["O", 0.8442, 0.8612, 0.3343], ["O", 0.5159, 0.0911, 0.6905], ["Zr", 0.9959, 0.9413, 0.402], ["Sc", 0.2254, 0.9443, 0.181], ["O", 0.6463, 0.8414, 0.8902], ["O", 0.5738, 0.2319, 0.9652], ["Sc", 0.7788, 0.0054, 0.2238], ["O", 0.9256, 0.94, 0.5755], ["Sc", 0.3122, 0.9212, 0.5384], ["Sc", 0.7007, 0.8464, 0.4668], ["Zr", 0.8206, 0.9084, 0.9444], ["Sc", 0.2949, 0.8879, 0.8395], ["Sc", 0.0538, 0.8614, 0.6829], ["Sc", 0.3027, 0.1954, 0.4118], ["O", 0.6, 0.0176, 0.1503], ["O", 0.452, 0.9799, 0.8905], ["O", 0.1637, 0.7581, 0.8129], ["O", 0.2259, 0.9326, 0.9999], ["Sc", 0.2817, 0.4659, 0.1945], ["O", 0.853, 0.0763, 0.0523], ["N", 0.0878, 0.2091, 0.8894], ["Zr", 0.1401, 0.581, 0.7067], ["O", 0.8076, 0.7124, 0.5261], ["N", 0.7881, 0.4986, 0.6516], ["O", 0.1443, 0.5026, 0.3148], ["O", 0.1272, 0.3812, 0.1124], ["Sc", 0.4624, 0.6983, 0.2306], ["O", 0.0752, 0.4095, 0.6692], ["O", 0.485, 0.5118, 0.2148], ["O", 0.3587, 0.339, 0.2962], ["O", 0.1191, 0.0907, 0.1264], ["Zr", 0.4989, 0.9722, 0.3009], ["O", 0.4053, 0.8713, 0.1726], ["O", 0.6695, 0.033, 0.3774], ["Zr", 0.6058, 0.1233, 0.533], ["O", 0.4665, 0.5069, 0.5117], ["O", 0.9908, 0.1783, 0.6494], ["O", 0.3251, 0.567, 0.6999], ["O", 0.3467, 0.3939, 0.0304], ["O", 0.8123, 0.3072, 0.8285]]}, "structure_after_r2scan": {"lattice_angstrom": [[11.26, -0.07, -0.143], [-0.07, 11.001, -0.001], [-0.143, -0.001, 11.101]], "sites_fractional": [["O", 0.769, 0.8473, 0.1072], ["Sc", 0.5313, 0.9054, 0.0338], ["Sc", 0.0096, 0.4934, 0.1866], ["O", 0.8916, 0.3475, 0.1822], ["Sc", 0.9148, 0.7498, 0.1925], ["O", 0.0319, 0.6397, 0.0927], ["O", 0.7605, 0.2079, 0.6041], ["Sc", 0.6792, 0.4237, 0.7885], ["O", 0.3212, 0.0327, 0.3229], ["O", 0.5379, 0.72, 0.0635], ["Zr", 0.0123, 0.1991, 0.2148], ["O", 0.6082, 0.7527, 0.6281], ["O", 0.4905, 0.9711, 0.4918], ["O", 0.1397, 0.8504, 0.5235], ["Zr", 0.1819, 0.6928, 0.3727], ["Sc", 0.904, 0.3421, 0.6652], ["O", 0.2864, 0.6522, 0.2258], ["O", 0.8004, 0.604, 0.1305], ["Zr", 0.5552, 0.9129, 0.7325], ["O", 0.3423, 0.7478, 0.448], ["N", 0.0935, 0.8321, 0.2802], ["Sc", 0.4649, 0.1895, 0.8236], ["N", 0.3064, 0.2843, 0.7927], ["O", 0.2496, 0.0915, 0.5579], ["N", 0.9302, 0.0808, 0.3152], ["O", 0.9325, 0.3897, 0.4827], ["O", 0.2559, 0.324, 0.5464], ["O", 0.1286, 0.5875, 0.5226], ["O", 0.6472, 0.5978, 0.821], ["O", 0.9838, 0.6913, 0.7107], ["Zr", 0.7774, 0.6728, 0.7081], ["Zr", 0.8328, 0.5442, 0.4629], ["Zr", 0.5171, 0.364, 0.0752], ["O", 0.6095, 0.3133, 0.22], ["O", 0.9936, 0.8655, 0.0196], ["O", 0.1778, 0.0051, 0.7707], ["O", 0.1238, 0.2533, 0.3533], ["Zr", 0.0222, 0.7029, 0.9254], ["O", 0.9555, 0.9639, 0.8144], ["Sc", 0.759, 0.197, 0.9552], ["O", 0.5712, 0.8009, 0.3355], ["O", 0.1096, 0.5266, 0.8819], ["O", 0.7491, 0.0599, 0.8422], ["O", 0.7033, 0.966, 0.6175], ["Zr", 0.1731, 0.1882, 0.6985], ["Sc", 0.4379, 0.6786, 0.592], ["N", 0.8425, 0.7227, 0.891], ["Zr", 0.1093, 0.4042, 0.4719], ["Zr", 0.6898, 0.6612, 0.9912], ["Sc", 0.385, 0.4015, 0.6555], ["O", 0.6522, 0.4643, 0.019], ["Zr", 0.0874, 0.0348, 0.9487], ["Zr", 0.5162, 0.4038, 0.3704], ["O", 0.5349, 0.3392, 0.7328], ["Sc", 0.7437, 0.444, 0.1955], ["O", 0.4943, 0.239, 0.4575], ["O", 0.6932, 0.4842, 0.3675], ["Zr", 0.8522, 0.0647, 0.6838], ["Zr", 0.1856, 0.3609, 0.9313], ["O", 0.9348, 0.6023, 0.3233], ["N", 0.3912, 0.8404, 0.6871], ["O", 0.8418, 0.8557, 0.3347], ["O", 0.5233, 0.0934, 0.6892], ["Zr", 0.9936, 0.9337, 0.4027], ["Sc", 0.2238, 0.9374, 0.1835], ["O", 0.6445, 0.8477, 0.8923], ["O", 0.5777, 0.2315, 0.9646], ["Sc", 0.7764, 0.0035, 0.2268], ["O", 0.9294, 0.9404, 0.576], ["Sc", 0.3164, 0.9235, 0.5321], ["Sc", 0.6947, 0.846, 0.4691], ["Zr", 0.823, 0.9124, 0.9455], ["Sc", 0.2971, 0.8895, 0.8386], ["Sc", 0.0581, 0.8649, 0.6825], ["Sc", 0.2955, 0.1973, 0.4099], ["O", 0.5986, 0.0211, 0.1557], ["O", 0.4526, 0.9873, 0.8872], ["O", 0.1659, 0.7586, 0.8138], ["O", 0.2314, 0.9326, 0.0008], ["Sc", 0.282, 0.4647, 0.1955], ["O", 0.8571, 0.0849, 0.0618], ["N", 0.0949, 0.2083, 0.8887], ["Zr", 0.1427, 0.5851, 0.7076], ["O", 0.8058, 0.7119, 0.5255], ["N", 0.7913, 0.4983, 0.654], ["O", 0.1458, 0.5014, 0.3158], ["O", 0.1288, 0.3802, 0.1092], ["Sc", 0.4586, 0.6996, 0.2233], ["O", 0.0818, 0.4063, 0.6723], ["O", 0.4805, 0.5123, 0.2145], ["O", 0.355, 0.3385, 0.3005], ["O", 0.1213, 0.085, 0.1302], ["Zr", 0.4998, 0.9715, 0.3056], ["O", 0.4046, 0.8769, 0.1711], ["O", 0.6726, 0.0313, 0.3811], ["Zr", 0.6122, 0.1244, 0.535], ["O", 0.4689, 0.504, 0.5126], ["O", 0.9931, 0.1785, 0.6509], ["O", 0.3235, 0.5685, 0.6963], ["O", 0.346, 0.3934, 0.0331], ["O", 0.8158, 0.3138, 0.8347]]}, "run_times": ["r²SCAN and HSE06 on the channel's crystal in our DFT code (4 atoms): 11 s on 16 vCPUs (Intel Xeon).", "melt, quench and vibrations of the glass with PET-MAD, 6 runs (101 atoms): 1,483 to 1,825 s each on 4 vCPUs (AMD EPYC, Intel Xeon).", "r²SCAN relaxation of the glass in our DFT code, 6 runs (101 atoms): 149 to 513 s each on 16 vCPUs (AMD EPYC, Intel Xeon).", "levels of the glass in our DFT code, once with HSE06 and twice with dielectric-dependent PBE0, 6 runs (101 atoms): 210 to 530 s each on 16 vCPUs (AMD EPYC, Intel Xeon).", "melt and quench of the insulator on the channel with PET-MAD, 10 runs (283 atoms): 1,057 to 1,893 s each on 16 vCPUs (AMD EPYC, Intel Xeon).", "r²SCAN relaxation of the stack in our DFT code, 10 runs (373 atoms): 391 to 630 s each on 16 vCPUs (AMD EPYC, Intel Xeon)."]}